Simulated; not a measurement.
{"formula": "AgScTe2O8", "space_group": "Cmmm", "property": "relaxed structure and formation energy", "method": {"name": "r²SCAN", "program": "our DFT code", "known_error": "On oxides and halides in our tests, it missed measured formation enthalpies by 0.07 eV per atom and volumes by 1% on average. Its competing phases and elements may have used any of our builds. Put on one zero, their energies agreed within 0.13 meV per atom in nine of ten, but about one magnetic run in fifty ended in another state."}, "notes": ["A learned potential took the relaxation's first steps, and DFT finished it. No distortion of lower symmetry was looked for, except any that an order of spins or orbitals brings, so the crystal may be unstable against one.", "The values with spin–orbit coupling rest on a further run, with no atom moved. All the others leave it out. In our tests on six compounds, our DFT code and VASP differed by 0.01 eV per atom on average in the coupling's effect on the formation energy.", "The hull is built from a list of measured and predicted phases of these elements, in the same method. Most of those were relaxed by a learned potential and then loosely by DFT, which in a few left the potential's cell as it was.", "In our tests the cohesive energies of 22 transition metals missed by 0.4 eV per atom on average, and a compound carries its elements' errors in proportion.", "A label such as O1 counts that element's sites, in the structure's order.", "Our list of phases has no other structure of this formula, so none was compared.", "Its two gaps alone don't show whether spin–orbit coupling has inverted the bands.", "r²SCAN puts Cu's and Ag's filled d levels too high, so such a compound's gap is typically 0.8 to 1.5 eV too narrow, and can close."], "caution": "Some of these results are doubtful; see the notes after them.", "structure": {"cell": {"a": 6.76, "b": 7.192, "c": 6.22}, "sites": [["Ag", "2a", 0, 0, 0], ["Sc", "2d", 0, 0, 0.5], ["Te", "4l", 0, 0.5, 0.2509], ["O", "4i", 0, 0.3272, 0], ["O", "4j", 0, 0.3132, 0.5], ["O", "8o", 0.2244, 0, 0.2712]], "relaxed_in": "r²SCAN", "before_relaxation": {"source": "a calculated one from the Alexandria database", "space_group": "Cmmm", "cell": {"a": 6.814, "b": 7.296, "c": 6.32}, "sites": [["Ag", "2a", 0, 0, 0], ["Sc", "2d", 0, 0, 0.5], ["Te", "4l", 0, 0.5, 0.2509], ["O", "4i", 0, 0.3263, 0], ["O", "4j", 0, 0.3132, 0.5], ["O", "8o", 0.2202, 0, 0.2694]]}}, "values": {"formation_energy_eV_per_atom": -1.423, "energy_above_hull_meV_per_atom": 97, "cohesive_energy_eV_per_atom": 4.27, "band_gap_eV": 0.0, "states_at_fermi_level_per_eV_per_atom": 0.04, "unenhanced_sommerfeld_coefficient_mJ_per_K2_per_mol_of_atoms": 0.09, "density_g_per_cm3": 5.89, "volume_Å3_per_atom": 12.6, "magnetic_order": "none", "formation_energy_with_spin_orbit_eV_per_atom": -1.411, "band_gap_with_spin_orbit_eV": 0.08, "dimensions_of_bonding": 3, "is_polar": false, "nearest_neighbours_Å": {"Te–O": 1.87, "Sc–O": 2.08, "Ag–O": 2.27}, "neighbours": {"Ag": "6 O (4 at 2.27 and 2 at 2.35 Å) [AgO₆ octahedron, angles 84 to 96°]", "Sc": "6 O (4 at 2.08 and 2 at 2.25 Å) [ScO₆ octahedron, angles 86 to 94°]", "Te": "6 O (2 at 1.87, 2 at 1.99 and 2 at 2.05 Å) [TeO₆ octahedron, angles 77 to 101°]", "O1": "2 Te at 1.99 Å (103° apart) and 1 Ag at 2.35 Å", "O2": "2 Te at 2.05 Å and 1 Sc at 2.25 Å", "O3": "1 Te at 1.87 Å, 1 Sc at 2.08 Å and 1 Ag at 2.27 Å"}, "shortest_distances_of_other_pairs_Å": {"Ag–Sc": 3.11}, "lowest_mixture_of_other_formulas": [{"formula": "Ag2Te2O7", "space_group": "Imma", "share_of_atoms": 0.458, "formation_energy_eV_per_atom": -0.772, "structure_is_from": "the Materials Project"}, {"formula": "Sc2TeO6", "space_group": "P321", "share_of_atoms": 0.375, "formation_energy_eV_per_atom": -2.696, "structure_is_from": "the Materials Project"}, {"formula": "TeO3", "space_group": "R-3c", "share_of_atoms": 0.167, "formation_energy_eV_per_atom": -0.932, "structure_is_from": "the Materials Project"}], "energy_above_that_mixture_meV_per_atom": 97}, "notes_on_the_results": {"notes": ["The states at the Fermi level are averaged over about 0.1 eV. Its bands overlap so little that this average may be what gives it most of them, so they and the Sommerfeld coefficient are only rough.", "Through its 6 O, Ag shares edges with 2 Sc, and corners with 8 Te. Through its 6 O, Sc shares edges with 2 Ag, and corners with 8 Te. Through its 6 O, Te shares edges with 2 Te, and corners with 4 Ag and 4 Sc.", "The formation energy is relative to fcc Ag, hcp Sc (ferromagnetic in r²SCAN, unlike the real metal; the moments lower that metal by about 40 meV per Sc atom), trigonal Te and O₂ molecules.", "No lower state came from starting with parallel spins.", "Any gap is under 0.05 eV, as the valence and conduction bands touch or nearly do. They are at most 0.01 eV apart."]}, "run_times": {"relaxation_and_ground_state": ["The learned potential PET-MAD, first guess at the structure, which DFT may not use (12 atoms): 14 s on 4 vCPUs (AMD EPYC).", "Our DFT code, r²SCAN single point, 5 runs (12 atoms): from 7 s (128 k-points, light settings) to 18 s (600 k-points) on 4 vCPUs (AMD EPYC), summing to 59 s.", "Our DFT code, r²SCAN relaxation (12 atoms, 256 k-points, 7 steps): 11 s on 16 vCPUs (AMD EPYC).", "Our DFT code, r²SCAN single point with band energies, 2 runs (12 atoms, 288 k-points): 9 s (bands at 245 k-points) and 19 s (bands at 791 k-points) on 16 vCPUs (AMD EPYC).", "Our DFT code, r²SCAN single point with band energies (12 atoms, 288 k-points, bands at 26 k-points): 13 s on 4 vCPUs (AMD EPYC).", "Our DFT code, r²SCAN single point with density of states (12 atoms, 180 k-points, 1,440-point k-mesh for the density of states): 10 s on 16 vCPUs (AMD EPYC).", "Our DFT code, r²SCAN+SOC single point with density of states (12 atoms, 180 k-points, 1,440-point k-mesh for the density of states): 1.7 min on 16 vCPUs (AMD EPYC).", "Our DFT code, r²SCAN+SOC single point with band energies, 2 runs (12 atoms, 180 k-points): 12 s (bands at 13 k-points) and 12 s (with a search for the band edges over many further k-points) on 16 vCPUs (AMD EPYC).", "Together these used 52 vCPU-minutes."]}}